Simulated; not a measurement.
{"formula": "SrCa2As2", "space_group": "P-3m1", "property": "large polarons", "method": {"name": "r²SCAN+rVV10, by Fröhlich's model and Feynman's solution of it, from the band masses, the Born charges and the vibrations at Γ, with the response to a field in r²SCAN", "program": "dft", "known_error": "In our tests on six simple semiconductors and halides, the electrons' coupling lay within 20% of the value that follows from measurements in five (listed by Devreese, arXiv:cond-mat/0004497) and was half of it in CuCl (whose measured phonon we took from memory), and holes, edges of d or f bands and compounds of Pb, Bi or Po weren't tested."}, "notes": ["Spin–orbit coupling is left out. Where an edge is made of the levels of As, other than s levels, it can change that carrier's mass severalfold, and the other values change with the mass.", "Masses are in electron masses, at the polar phonons' energy from each band edge, and α is the Fröhlich coupling. The model leaves out short-range forces, which can trap a carrier whatever its α.", "The remaining notes are on the crystal's structure and ground state.", "The gap in r²SCAN+rVV10 is typically 20 to 30% too narrow, by our tests."], "structure": {"cell": {"a": 4.798, "c": 7.574}, "sites": [["Sr", "1a", 0, 0, 0], ["Ca", "2d", "1/3", "2/3", 0.3532], ["As", "2d", "1/3", "2/3", 0.7575]], "relaxed_in": "r²SCAN+rVV10", "starting_structure": "a calculated one from the Alexandria database"}, "values": {"electron_frohlich_coupling": 1.57, "electron_polaron_binding_meV": 40, "electron_polaron_mass_m_e": 0.99, "hole_frohlich_coupling": 1.83, "hole_polaron_binding_meV": 47, "hole_polaron_mass_m_e": 1.3, "mean_longitudinal_polar_phonon_meV": 25}, "ground_state": {"method": "r²SCAN+rVV10", "program": "dft", "energy_above_hull_meV_per_atom": 0, "magnetic_order": "none"}, "notes_on_the_results": {"notes": ["ε∞ is 6.45 and ε₀ is 12.8, and 1/ε∞ − 1/ε₀, as a mean over directions, is 0.0768. The longitudinal polar modes that screen most lie between 14 and 32 meV.", "Electrons, at M: the conductivity mass is 0.73, and α uses ⟨√m⟩² = 0.75. Summed over the polar modes, α is 1.57, and with a mean phonon of 25 meV the length √(ħ/2mω) is 14.3 Å. The polaron is bound by 40.0 meV, and its mass is 0.99.", "Holes, at Γ: the conductivity mass is 0.73, and α uses ⟨√m⟩² = 1.0. Summed over the polar modes, α is 1.83, and with a mean phonon of 25 meV the length √(ħ/2mω) is 12.1 Å. The polaron is bound by 47.1 meV, and its mass is 1.3. With the band's anisotropy, the coupling adds to the polaron's mass, to first order, as α = 2.87 would in a round band. By direction and band, the masses run from about 0.22 to 3.0 or more, so one mass stands for them only roughly. The band is no ellipsoid, and by a rough estimate its warping could change the polaron's mass by a tenth to a fifth.", "Each band within 0.12 eV of an edge is calculated out to 0.4 Å⁻¹ from it, and interpolated smoothly between the calculated directions. The conductivity mass is from the carriers' mean squared speed in those bands, by Boltzmann's weights. Their kT is set to two fifths of the phonons' energy, so that a parabolic band's current would be carried at that energy.", "For the coupling and the range of masses, a band is taken as a parabola in each direction, which understates α and the polaron's mass where it flattens further out. Where it doesn't reach the phonons' energy, the parabola is fitted where it comes nearest to that, and is rough. In the coupling, a split-off band counts by its Boltzmann factor at 300 K, or is left out if it's over 0.04 eV away and flat in some direction. A polaron's mass is the conductivity mass times the factor that Feynman's whole solution gives for the ellipsoid that best fits its band."]}, "run_times": {"this_property": ["r²SCAN+rVV10 finite-difference Γ-point phonons with their ground state (5 atoms, 144 k-points): 13 s on 16 vCPUs (AMD EPYC).", "r²SCAN DFPT permittivity and Born charges with their ground state (5 atoms, 144 k-points, further k-points of its own for the field's response): 34 s on 4 vCPUs (AMD EPYC).", "r²SCAN+rVV10 single point with band energies, 3 runs (5 atoms, 75 k-points): from 5 s (bands at 4 k-points) to 11 s (bands at 56 k-points) on 4 vCPUs (AMD EPYC), summing to 26 s.", "Together these used 7.5 vCPU-minutes."]}}